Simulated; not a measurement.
{"formula": "BiAuO3", "space_group": "Pnma", "property": "lattice thermal conductivity", "of": {"temperature_K": 300}, "method": {"name": "the phonons' Boltzmann equation with three-phonon, four-phonon and isotope scattering, and wave-like tunnelling between branches, on forces from r²SCAN+rVV10", "program": "The DFT code, phono3py 4.13 and FourPhonon 1.3, with our own scripts for the force constants", "known_error": "In our test of r²SCAN+rVV10 near 300 K on 14 crystals of layers or chains, and none of molecules, it was typically a factor of 1.4 from the measured value, and mostly too high."}, "notes": ["The crystal is taken as perfectly ordered, and any mixing of its elements on one kind of site, as in a solid solution, would usually lower the conductivity, and greatly if their masses differ widely.", "The conductivity is a mean over directions, for the perfect lattice as it is at 0 K, whether or not that survives to this temperature.", "The force constants were fitted to the forces in 70 randomly displaced supercells, with Born charges found by perturbation theory with r²SCAN.", "Across weak bonds the value is the least sure: in three layered crystals, other random supercells moved it by 11 to 24%, and the ratio of the best direction to the worst by up to 37%.", "The strongest bonds set the cubic forces' share, which says little of a loosely held atom.", "The carriers' medians are weighted by the heat that each mode carries, and that of the free path needn't be the product of the other two. These medians follow whichever modes still carry the heat, so more scattering can raise them.", "The carriers' speed along a direction is only its part that way, and the figures that name no direction are of the mean.", "Branches are counted from the lowest at each wavevector.", "The phonons' mesh has 441 wavevectors, and a listed mode's share of the heat is that of all its equivalent wavevectors together. The modes nearest Γ also stand for the longer waves that the mesh misses, so their shares, and those of the lowest frequencies, depend on the mesh.", "Tunnelling between branches is in the conductivity, and is left out of the shares of the heat and of the medians.", "Wavevectors q are in the reciprocal axes of the conventional cell.", "The vibrations are calculated without spin–orbit coupling, which can shift them with such heavy atoms.", "The remaining notes are on the crystal's structure and ground state.", "In our tests on compounds of Rh, Ir, Pd, Pt or Au with oxygen or a halogen, the gap in r²SCAN+rVV10 was typically 30 to 50% narrower than HSE06's, which may itself be too wide."], "caution": "The crystal's structure or ground state is in some doubt; see the notes after the results.", "structure": {"cell": {"a": 7.458, "b": 6.935, "c": 5.59}, "sites": [["Bi", "4c", 0.0915, 0.25, 0.4824], ["Au", "4a", 0, 0, 0], ["O", "4c", 0.4291, 0.25, 0.657], ["O", "8d", 0.1212, 0.5467, 0.6875]], "relaxed_in": "r²SCAN+rVV10", "starting_structure": "a calculated one from the Alexandria database"}, "values": {"conductivity_W_per_m_K": 6.3, "conductivity_by_axis_W_per_m_K": {"a": 2.4, "b": 9.2, "c": 7.3}, "isotopically_pure_conductivity_W_per_m_K": 6.3, "conductivity_in_100_nm_grains_W_per_m_K": 4.4, "conductivity_by_axis_within_one_100_nm_grain_W_per_m_K": {"a": 1.6, "b": 6.7, "c": 5.0}, "frequency_below_which_heat_is_carried_in_100_nm_grains_cm-1": {"50%": 52, "90%": 166}, "percent_of_heat_by_the_lowest_three_branches_in_100_nm_grains": 45, "lattice_thermal_diffusivity_mm2_per_s": 2.7, "isochoric_heat_capacity_MJ_per_m3_K": 2.33, "heat_carriers": {"median_free_path_nm": 33, "median_speed_km_per_s": 1.9, "median_lifetime_ps": 16, "percent_of_heat_capacity_that_carries_half_the_heat": 2.2}, "heat_carriers_along_the_best_direction": {"median_speed_km_per_s": 1.7, "median_lifetime_ps": 14, "percent_of_heat_capacity_that_carries_half_the_heat": 1.6}, "heat_carriers_along_the_worst_direction": {"median_speed_km_per_s": 1.1, "median_lifetime_ps": 18, "percent_of_heat_capacity_that_carries_half_the_heat": 0.57}, "frequency_below_which_heat_is_carried_cm-1": {"50%": 45, "90%": 130}, "percent_of_heat_by_frequency_cm-1": {"0 to 50": 57, "50 to 100": 24, "100 to 150": 10, "150 to 200": 2, "200 to 250": 0, "250 to 300": 1, "over 300": 4}, "percent_of_heat_by_branch": {"1": 18, "2": 23, "3": 13, "4": 13, "5": 5, "6": 2, "7 to 60": 25}, "modes_that_carry_the_most_heat": [{"branch": 3, "at": "q = (0, 0, 1/9)", "equivalent_wavevectors": 2, "frequency_cm-1": 24, "speed_km_per_s": 3.5, "lifetime_ps": 80, "percent_of_heat": 2.0}, {"branch": 4, "at": "q = (1/7, 1/7, 1/9)", "equivalent_wavevectors": 8, "frequency_cm-1": 38, "speed_km_per_s": 3.5, "lifetime_ps": 24, "percent_of_heat": 1.8}, {"branch": 2, "at": "q = (0, 1/7, 0)", "equivalent_wavevectors": 2, "frequency_cm-1": 16, "speed_km_per_s": 2.3, "lifetime_ps": 140, "percent_of_heat": 1.6}, {"branch": 3, "at": "q = (1/7, 0, 1/9)", "equivalent_wavevectors": 4, "frequency_cm-1": 26, "speed_km_per_s": 3.1, "lifetime_ps": 47, "percent_of_heat": 1.5}, {"branch": 2, "at": "q = (1/7, 1/7, 0)", "equivalent_wavevectors": 4, "frequency_cm-1": 17, "speed_km_per_s": 2.1, "lifetime_ps": 99, "percent_of_heat": 1.5}, {"branch": 2, "at": "q = (0, 0, 1/9)", "equivalent_wavevectors": 2, "frequency_cm-1": 15, "speed_km_per_s": 2.3, "lifetime_ps": 140, "percent_of_heat": 1.4}, {"branch": 2, "at": "q = (1/7, 1/7, 1/9)", "equivalent_wavevectors": 8, "frequency_cm-1": 24, "speed_km_per_s": 2.2, "lifetime_ps": 48, "percent_of_heat": 1.4}, {"branch": 4, "at": "q = (0, 1/7, 1/9)", "equivalent_wavevectors": 4, "frequency_cm-1": 36, "speed_km_per_s": 3.7, "lifetime_ps": 28, "percent_of_heat": 1.4}], "heat_capacity_weighted_anharmonic_linewidth_percent_of_frequency": 2.2, "cubic_forces_at_classical_thermal_displacements_percent_of_harmonic": 15, "four_phonon_percent_of_heat_carrying_phonons_scattering": 5, "tunnelling_percent_of_conductivity": 5}, "ground_state": {"method": "r²SCAN+rVV10", "program": "dft", "energy_above_hull_meV_per_atom": 40, "magnetic_order": "none"}, "notes_on_the_results": {"notes": ["The conductivity would be 5% higher without four-phonon scattering, and 1% lower in the relaxation-time approximation.", "Our own correction for the longest sound waves, which phono3py's mesh samples poorly, gives 9% of the conductivity.", "The grains' walls are taken to scatter every phonon. The conductivity in grains includes 0.30 W/(m K) of tunnelling, which was calculated again with the walls' scattering added to the modes' widths. The values by axis within one grain include tunnelling.", "Tunnelling isn't calculated again for the mean values without four-phonon scattering and with one isotope of each element, but is held at 0.30 W/(m K).", "By the fitted force constants, the lowest optical mode at Γ is 18 cm⁻¹, moving the atoms mostly along c, with 46% of its kinetic energy on Bi, 44% on Au and 10% on O; and the lowest mode of the waves that double the cell, at q = (1/2, 0, 0), is 19 cm⁻¹, moving the atoms mostly along c, with 46% of its kinetic energy on Bi, 44% on Au and 10% on O. Under 40 cm⁻¹ the fit can be off by tens of cm⁻¹, and can hide a weak instability. A mode can be low because its atoms are heavy, so these shares needn't show which atom is held most loosely.", "A separate calculation of its harmonic spectrum, by frozen waves, found no imaginary mode at its own wavevectors.", "The remaining notes are on the crystal's structure and ground state.", "Another structure of this formula, one built by analogy with a form of LaAuO₃, in space group Pbcm, lies 34 meV per atom below the crystal."]}, "run_times": {"this_property": ["Drawing of randomly displaced supercells: 3 s on 4 vCPUs (AMD EPYC).", "r²SCAN+rVV10 single point, 74 runs: from 11 s (60 atoms, 2×2×2 k-mesh) to 91 s (100 atoms, 9 k-points) on 16 vCPUs, summing to 46 min.", "r²SCAN DFPT permittivity and Born charges with their ground state (20 atoms, 72 k-points, further k-points of its own for the field's response): 61 s on 4 vCPUs (AMD EPYC 9R45).", "phono3py and FourPhonon, phonon Boltzmann transport with three-phonon scattering and randomly sampled four-phonon processes, after a fit of force constants to given forces (20 atoms, 441 three-phonon q-points): 3.5 min on 16 vCPUs (Intel Xeon).", "Together these used 13 vCPU-hours."]}}